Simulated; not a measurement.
{"formula": "CoMn2S4", "space_group": "C2/m", "property": "plasma frequency and Fermi velocity", "method": {"name": "r²SCAN", "program": "The DFT code and BoltzTraP2 26.3.1", "known_error": "In our tests on 28 metals, its plasma frequencies missed the measured ones by 13% in the median and were mostly too high, most of all in the magnets Fe and FeSn, at 1.7 and 2.6 times the measured."}, "notes": ["BoltzTraP2 interpolated the bands from 1352 irreducible k-points. The sums over the Fermi surface are at 300 K, without spin–orbit coupling. The plasma frequency is Drude's, unscreened. All electrons are taken to have one mean free path λ, which isn't calculated. Correlations that make electrons heavier are left out.", "These are the figures of the magnetic order that is given, and can change much with that order.", "The remaining notes are on the crystal's structure and ground state.", "Without a U, r²SCAN can turn an insulating sulfide or selenide with moments into a metal, as r²SCAN did GaV₄S₈ in our tests, though most such metals had no gap in HSE06 either.", "r²SCAN can give a metal moments that are too large, or that the real one lacks, and can choose the wrong order."], "caution": "The crystal's structure or ground state is in some doubt; see the notes after the results.", "structure": {"cell": {"a": 12.476, "b": 3.492, "c": 5.97, "beta": 117.71}, "sites": [["Co", "2a", 0, 0, 0], ["Mn", "4i", 0.2637, 0, 0.2789], ["S", "4i", 0.1191, 0, 0.4411], ["S", "4i", 0.3689, 0, 0.0264]], "relaxed_in": "r²SCAN", "starting_structure": "a calculated one from the Alexandria database"}, "values": {"plasma_frequency_eV": 2.24, "rms_fermi_velocity_1e5_m_per_s": 2.94, "resistivity_times_mean_free_path_1e-16_ohm_m2": 31.5, "lowest_plasma_frequency_eV": 1.56, "highest_plasma_frequency_eV": 2.53, "resistivity_times_mean_free_path_along_best_axis_1e-16_ohm_m2": 25.1, "resistivity_times_mean_free_path_along_worst_axis_1e-16_ohm_m2": 54.5, "spin_polarisation_of_current_percent": 100}, "ground_state": {"method": "r²SCAN", "program": "dft", "energy_above_hull_meV_per_atom": 89, "magnetic_order": "ferrimagnetic"}, "notes_on_the_results": {"notes": ["The plasma frequency is 2.53 eV along b, 2.49 at 27° from the normal to the ab plane and 1.56 at 8° from [10−1], with a root mean square of 2.24.", "The resistivity times λ is 25.1 × 10⁻¹⁶ Ω m² at 28° from the normal to the ab plane, 27.0 along b and 54.5 at 9° from [10−1], with a harmonic mean of 31.5.", "The mean plasma frequency is 2.23 eV for the majority spin and 0.09 eV for the minority spin, which add in squares. In these sums the two spins have 0.36 and 0.00 states per eV and atom. With one relaxation time, the current's spin polarisation is 100%, in favour of the majority spin.", "The remaining notes are on the crystal's structure and ground state.", "Another structure of this formula, one from Alexandria in space group Fd-3m, lies 85 meV per atom below the crystal."]}, "run_times": {"this_property": ["r²SCAN single point with band energies, 6 runs (7 atoms, 960 k-points, spin-polarised): from 25 s (bands at 463 k-points) to 2.0 min (bands at 320 k-points) on 16 vCPUs (Intel Xeon), summing to 5.6 min.", "BoltzTraP2, band interpolation and Boltzmann transport, 3 runs (7 atoms, 8 bands): from 4 s (176 irreducible k-points) to 14 s (1,352 irreducible k-points) on 4 vCPUs, summing to 22 s.", "Together these used 91 vCPU-minutes."]}}